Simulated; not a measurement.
{"formula": "CaNi", "space_group": "R-3m", "property": "magnetic moments under pressure", "method": {"name": "r²SCAN+rVV10, from cells of slightly less and more volume with the shape and atoms relaxed, at 0 K", "program": "dft", "known_error": "In our tests of r²SCAN on three strongly magnetic metals, the net moment's fall with pressure was within 12% of the measured one in two of them, but three times too small in YFe₂, and in 29 crystals whose d ln m/d ln V was 1 or more, another meta-GGA found no magnetic order in half, and typically differed by a factor of two in the rest."}, "notes": ["Its molecules, chains or layers are only weakly bound to one another, so the modulus, and any slope per GPa, is rough."], "caution": "The crystal's structure or ground state is in some doubt; see the notes after the results.", "structure": {"cell": {"a": 3.919, "c": 21.954}, "sites": [["Ca", "6c", 0, 0, 0.086], ["Ni", "6c", 0, 0, 0.3331]], "relaxed_in": "r²SCAN+rVV10", "starting_structure": "a calculated one from the Alexandria database"}, "values": {"log_moment_slope_with_log_volume": 6.54, "hydrostatic_bulk_modulus_GPa": 33.5}, "ground_state": {"method": "r²SCAN+rVV10", "program": "dft", "energy_above_hull_meV_per_atom": 7, "magnetic_order": "ferromagnetic", "kind_of_order_is_decided_in_this_method": false}, "notes_on_the_results": {"notes": ["With 2% less and more volume (steps of 0.02 in ln V), and the shape and atoms relaxed, in the same magnetic order, the pressure changes by +0.71 and −0.63 GPa, which is a bulk modulus of 33.5 GPa. Each 1% of volume changes a by 0.22% and c by 0.55%.", "The integral of the spin density's size, which is 0.10 μB per atom, changes by −12.93% when squeezed and by +13.25% when stretched, so d ln m/d ln V is 6.54. The net moment changes by −0.013 and +0.013 μB per formula unit.", "The remaining notes are on the crystal's structure and ground state.", "Only estimates put some other structures of this formula higher, so one may still be lower. They rest partly on a stored DFT result in the DFT code's r²SCAN, shifted by a fit to the scale of the DFT code's r²SCAN+rVV10, and partly on a structure that a learned potential relaxed, and DFT didn't.", "The magnetic order is undecided, since the lowest states are too close to rank with confidence. DFT often gives a metal weak moments that the real one lacks, so this one's may not be real."]}, "run_times": {"this_property": ["r²SCAN+rVV10 relaxation in a fixed cell, 5 runs (4 atoms, 2,704 k-points, spin-polarised): from 17 s (1 step) to 29 s (3 steps) on 16 vCPUs (AMD EPYC), summing to 1.9 min."]}}